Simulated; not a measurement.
{"series": "Loss of Cl from TiClₙ(OH)₄₋ₙ as a radical, in the gas", "what_changes": "the number of Cl ligands, n", "about": "These values are gathered from the members' own records, and the series may have further members that aren't given here. A pair of members is compared in the methods that have both. The methods disagree on it if two put it in opposite orders, each by more than any stated margin, and it's otherwise too close to tell if one is within that margin. Signs are counted likewise. A percentage is null where the mean size is within the margin. Agreement between methods doesn't show that they're right.", "quantities": [{"quantity": "the reaction's enthalpy at 298 K, in kJ/mol", "methods_and_checks": ["Single points, in Gaussian bases, on PBE0-D3(BJ) structures, with shared vibrational and spin–orbit terms. CCSD(T) is in a triple-zeta basis, with MP2's correction to quadruple zeta. A member may never have been made. The check that follows covers only the members that are marked as within it. On 30 measured transition metals' bond enthalpies (nearly all to F, Cl or methyl, and none of them to Zr or Hf), ωB97M-V is off by a mean of 18 kJ/mol (4.8%), and passes the marks that were set beforehand."], "members": [{"member": "TiCl(OH)3", "note": "It's within the check.", "ωB97M-V": 396.1, "PBE0-D3(BJ)": 407.0, "r²SCAN-D4": 437.1, "ωB97M(2)": 407.8, "CCSD(T)": 405.3}, {"member": "TiCl2(OH)2", "note": "It's within the check.", "ωB97M-V": 377.0, "PBE0-D3(BJ)": 390.6, "r²SCAN-D4": 423.5, "ωB97M(2)": 392.3, "CCSD(T)": 389.7}, {"member": "TiCl3(OH)", "note": "It's within the check.", "ωB97M-V": 360.8, "PBE0-D3(BJ)": 376.8, "r²SCAN-D4": 411.7, "ωB97M(2)": 381.0, "CCSD(T)": 377.8}, {"member": "TiCl4", "note": "It's within the check. ωB97M-V is 6% from this reaction's measured enthalpy, which is 376 kJ/mol by the data of Hildenbrand, J. Phys. Chem. A 113, 1472 (2009), abstract; McBride, Zehe and Gordon, NASA/TP-2002-211556, Table B1. Either may be at fault.", "ωB97M-V": 351.7, "PBE0-D3(BJ)": 369.1, "r²SCAN-D4": 404.5, "ωB97M(2)": 377.9, "CCSD(T)": 374.2}], "agreement": {"margin": 4.0, "all methods": {"on_each_member's_sign": {"agree": 4, "disagree": 0}, "on_each_pair's_order": {"agree": 5, "disagree": 0, "too_close_to_tell": 1}}, "PBE0-D3(BJ) against ωB97M-V": {"on_each_member's_sign": {"agree": 4, "disagree": 0}, "on_each_pair's_order": {"agree": 6, "disagree": 0}, "mean_difference": 14.5, "mean_absolute_difference_as_percent_of_the_mean_size": 3.9, "mean_absolute_difference_in_changes_between_members_as_percent_of_their_mean_size": 14.7}, "r²SCAN-D4 against ωB97M-V": {"on_each_member's_sign": {"agree": 4, "disagree": 0}, "on_each_pair's_order": {"agree": 6, "disagree": 0}, "mean_difference": 47.8, "mean_absolute_difference_as_percent_of_the_mean_size": 12.9, "mean_absolute_difference_in_changes_between_members_as_percent_of_their_mean_size": 26.6}, "ωB97M(2) against ωB97M-V": {"on_each_member's_sign": {"agree": 4, "disagree": 0}, "on_each_pair's_order": {"agree": 5, "disagree": 0, "too_close_to_tell": 1}, "mean_difference": 18.3, "mean_absolute_difference_as_percent_of_the_mean_size": 4.9, "mean_absolute_difference_in_changes_between_members_as_percent_of_their_mean_size": 32.4}, "CCSD(T) against ωB97M-V": {"on_each_member's_sign": {"agree": 4, "disagree": 0}, "on_each_pair's_order": {"agree": 5, "disagree": 0, "too_close_to_tell": 1}, "mean_difference": 15.3, "mean_absolute_difference_as_percent_of_the_mean_size": 4.1, "mean_absolute_difference_in_changes_between_members_as_percent_of_their_mean_size": 29.6}}}, {"quantity": "the length of the bond that breaks, in Å", "methods_and_checks": ["Relaxed in PBE0-D3(BJ), in the DFT code. On 33 measured gas-phase bond lengths, PBE0-D3(BJ) is off by a mean of 0.009 Å (0.5%), and passes the marks that were set beforehand."], "members": [{"member": "TiCl(OH)3", "PBE0-D3(BJ)": 2.223}, {"member": "TiCl2(OH)2", "PBE0-D3(BJ)": 2.2}, {"member": "TiCl3(OH)", "PBE0-D3(BJ)": 2.18}, {"member": "TiCl4", "PBE0-D3(BJ)": 2.163}]}]}